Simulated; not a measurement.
{"material": "P2₁/m MoTe₂(001) on Pnma Ni₃B(001)", "family": "joints between two conductors", "design": {"substrate": "Ni3B", "film": "MoTe2 P2_1/m", "fit": 1}, "method": "One abrupt interface between two stoichiometric slabs in vacuum, at 0 K, with the film strained to the substrate. Indices are on the axes of each space group's standard setting. Each crystal was relaxed beforehand in r²SCAN+rVV10 in VASP. The learned potential PET-MAD ranked its faces and endings, and with D3 chose the arrangement, and but for magnetic metals and some other magnets set the film's thinning and inner displacements and each slab's far face, which DFT holds as they are. r²SCAN+rVV10 in our DFT code (PAW, 480 eV, dipole correction) relaxed up to 6 Å on each side of the interface, and the same atoms of each slab alone, for up to three pairs of endings. The values are those of the pair with the highest work of separation less the cost of its two cuts, which is the potential's less what the bare slabs gain in DFT.", "check_against_measurements": {"summary": "The works were compared with published values for 30 pairs. The 6 pairs of solid elements, whose values rest on estimated surface energies, were 0.27 J/m² off (root mean square), but the 24 of a metal on a carbide, nitride or boride, mostly measured as liquid drops and then raised by 28% (the median by which the solid metals' calculated surface energies exceed their liquids' measured surface tensions), were 1.3 J/m² too high on average, and their differences hardly beat predicting none (1.15 against 1.26 J/m²). The work functions of 41 faces, nearly all of elements, were 0.31 eV off, and 0.11 eV too low on average. Works between other compounds, and the distance, are unchecked. About a fifth of the library was added after this comparison: most of its magnets, ordered alloys and semimetals, every crystal of over 24 atoms, and those with Pr, Nd or a noble gas.", "properties": {"work of separation": {"bar": "missed, with an error in a change of 1.18 J/m², against a bar of 0.45 and 1.44 for predicting no change", "least_change_taken_as_resolved": "1.45 J/m²"}, "contact potential": {"bar": "missed, with an error in a change of 0.41 eV, against a bar of 0.30 and 0.82 for predicting no change", "least_change_taken_as_resolved": "0.45 eV"}}}, "warnings": ["Nothing tests how far the two crystals would react in time, or whether this interface could be grown. Other faces, endings or oxygen contents can give very different values."], "caution": "Some of these results are doubtful; see the notes after them.", "substrate": {"formula": "Ni3B", "space_group": "Pnma", "lattice_lengths_A": [5.139, 6.54, 4.328], "face": "(001)", "cells_in_the_ending": 1, "outer_planes_before_relaxing": "NiB, Ni₂ at 0.4 Å, Ni₃ at 1.3 Å, B at 1.6 Å", "on_the_relaxed_bare_face": "each element's outermost atom lies at a depth of 0.0 Å for B and 0.1 Å for Ni", "bare_work_function_eV": 5.14}, "film": {"formula": "MoTe2", "space_group": "P2_1/m", "lattice_lengths_A": [6.331, 3.497, 14.167], "face": "(001)", "cells_in_the_ending": 1, "outer_planes_before_relaxing": "Te, Te at 0.6 Å, Mo₂ at 2.1 Å", "on_the_relaxed_bare_face": "each element's outermost atom lies at a depth of 0.0 Å for Te and 1.9 Å for Mo", "note": "The lattice lengths are the unstrained crystal's, and the bare levels the strained film's.", "bare_work_function_eV": 4.72}, "fit": "3 cells of MoTe₂(001) on 2 of Ni₃B(001), with [100] along [010], in 67.2 Å² and 132 atoms; the film is strained by +3.3% and −2.0% in the plane and −0.3% along its normal", "values": {"work_of_separation_J_per_m2": 1.43, "shortest_distance_across_A": 2.41, "contact_potential_eV": -0.42}, "standard_errors": {"contact_potential_eV": 0.01}, "definitions": {"work_of_separation_J_per_m2": "The energy to part the interface into two relaxed slabs, with the film still strained.", "shortest_distance_across_A": "The shortest distance between an atom of the substrate and one of the film.", "contact_potential_eV": "The film's work function less the substrate's, on the bare faces that join.", "standard_errors": "Rough allowances for tied endings, a field in a slab, charge in r²SCAN's bands or a semimetal's gap on the k-mesh. They aren't statistical, and leave out the method's own error."}, "search": ["the learned potential PET-MAD, with D3's dispersion, relaxed 48 placings of 6 pairs of endings, and has a work of separation of 1.57 J/m² for this one", "Ni₃B ends, before relaxing and in one cell of its face, in NiB, Ni₂ at 0.4 Å, Ni₃ at 1.3 Å, B at 1.6 Å", "MoTe₂ ends, before relaxing and in one cell of its face, in Te, Te at 0.6 Å, Mo₂ at 2.1 Å"], "other_endings": ["in the same DFT with MoTe₂ ending in another arrangement of the same planes, which ranks 0.01 J/m² behind: contact potential −0.44 eV and work of separation 1.42 J/m², with a bare work function of 4.70 eV for MoTe₂ and Te–Ni nearest across (its joined cell's furthest atom, of Te, moved 1.12 Å)", "in the same DFT with Ni₃B ending in Ni₃, B at 0.4 Å, NiB at 1.1 Å, Ni₂ at 1.3 Å and MoTe₂ ending in another arrangement of the same planes, which ranks 0.15 J/m² behind: contact potential −0.14 eV and work of separation 1.48 J/m², with a bare work function of 4.84 eV for Ni₃B, a bare work function of 4.70 eV for MoTe₂ and Te–Ni nearest across (its joined cell's furthest atom, of Te, moved 0.57 Å)", "another pair of endings ties with the first, in this ranking or in the potential's alone, so its values could have come first"], "bonding": "shortest distance across 2.41 Å (Te–Ni, the film's atom first); contacts within 1.17 times their covalent radii and 0.7 Å of both atoms' shortest: Te–Ni 11.9 per nm² at 2.41–3.05 Å", "structure": {"cell_A": [[0.0, 6.54, 0.0], [-10.278, 0.0, 0.0], [0.0, 0.0, 38.4]], "symbols": "B Ni Ni Ni Ni Ni Ni B B Ni Ni Ni Ni Ni Ni B B Ni Ni Ni Ni Ni Ni B B Ni Ni Ni Ni Ni Ni B B Ni Ni Ni Ni Ni Ni B B Ni Ni Ni Ni Ni Ni B B Ni Ni Ni Ni Ni Ni B B Ni Ni Ni Ni Ni Ni B B Ni Ni Ni Ni Ni Ni B B Ni Ni Ni Ni Ni Ni B B Ni Ni Ni Ni Ni Ni B B Ni Ni Ni Ni Ni Ni B Te Te Mo Mo Te Te Te Te Mo Mo Te Te Te Te Mo Mo Te Te Te Te Mo Mo Te Te Te Te Mo Mo Te Te Te Te Mo Mo Te Te", "substrate_atoms": 96, "positions_from_the_learned_potential_A": [[-3.04, 1.64, 6.88], [-0.34, 4.91, 7.02], [-1.62, 0.39, 7.03], [-1.62, 2.88, 7.03], [-4.22, 0.38, 7.66], [-4.22, 2.9, 7.66], [-2.65, 4.9, 7.94], [-0.57, 1.64, 8.21], [-4.48, 4.9, 8.66], [-2.43, 1.64, 9.02], [-0.88, 6.14, 9.15], [-0.88, 3.66, 9.15], [-3.51, 6.14, 9.93], [-3.51, 3.67, 9.93], [-5.01, 1.63, 10.08], [-1.97, 4.9, 10.35], [-3.18, 1.64, 10.87], [-0.15, 4.91, 11.2], [-1.66, 0.4, 11.29], [-1.66, 2.87, 11.29], [-4.21, 0.4, 12.11], [-4.21, 2.87, 12.11], [-2.71, 4.9, 12.21], [-0.6, 1.63, 12.51], [-4.53, 4.9, 13.04], [-2.43, 1.63, 13.34], [-0.93, 6.14, 13.45], [-0.93, 3.67, 13.45], [-3.48, 6.14, 14.27], [-3.49, 3.67, 14.26], [-4.99, 1.63, 14.36], [-1.96, 4.9, 14.69], [-3.17, 1.64, 15.2], [-0.12, 4.91, 15.46], [-1.63, 0.39, 15.63], [-1.66, 2.88, 15.62], [-4.21, 0.41, 16.44], [-4.28, 2.88, 16.4], [-2.71, 4.95, 16.57], [-0.64, 1.65, 16.82], [-4.58, 4.87, 17.32], [-2.43, 1.59, 17.66], [-0.87, 6.19, 17.97], [-0.88, 3.69, 17.79], [-3.63, 6.07, 18.65], [-3.43, 3.63, 18.47], [-4.79, 1.59, 18.61], [-2.09, 4.94, 18.57], [-8.18, 1.64, 6.88], [-5.48, 4.91, 7.02], [-6.76, 0.39, 7.03], [-6.76, 2.88, 7.03], [-9.36, 0.38, 7.66], [-9.36, 2.9, 7.66], [-7.79, 4.9, 7.94], [-5.71, 1.64, 8.21], [-9.62, 4.9, 8.66], [-7.57, 1.64, 9.02], [-6.02, 6.14, 9.15], [-6.02, 3.66, 9.15], [-8.65, 6.14, 9.93], [-8.65, 3.67, 9.93], [-10.15, 1.63, 10.08], [-7.11, 4.9, 10.35], [-8.32, 1.64, 10.87], [-5.29, 4.91, 11.2], [-6.8, 0.4, 11.29], [-6.8, 2.87, 11.29], [-9.35, 0.4, 12.11], [-9.35, 2.87, 12.11], [-7.85, 4.9, 12.21], [-5.74, 1.63, 12.51], [-9.67, 4.9, 13.04], [-7.57, 1.63, 13.34], [-6.07, 6.14, 13.45], [-6.07, 3.67, 13.45], [-8.62, 6.14, 14.28], [-8.6, 3.67, 14.25], [-10.13, 1.62, 14.37], [-7.09, 4.9, 14.69], [-8.29, 1.62, 15.2], [-5.26, 4.91, 15.47], [-6.75, 0.4, 15.62], [-6.77, 2.88, 15.65], [-9.38, 0.38, 16.45], [-9.36, 2.88, 16.36], [-7.83, 4.92, 16.57], [-5.77, 1.62, 16.91], [-9.69, 4.96, 17.33], [-7.6, 1.61, 17.61], [-6.02, 6.15, 17.84], [-6.04, 3.61, 17.99], [-8.67, 6.16, 18.69], [-8.66, 3.67, 18.49], [-9.94, 1.65, 18.48], [-7.26, 4.95, 18.57], [-9.54, 5.21, 31.52], [-0.98, 1.96, 30.94], [-0.97, 4.5, 29.57], [-9.54, 0.32, 29.39], [-9.54, 2.86, 28.05], [-0.98, 6.16, 27.44], [-1.0, 3.6, 24.59], [-9.55, 0.37, 23.97], [-9.61, 4.36, 22.64], [-1.09, 1.93, 22.48], [-0.98, 5.94, 21.08], [-9.51, 2.65, 20.65], [-2.69, 5.21, 31.52], [-4.4, 1.96, 30.94], [-4.4, 4.5, 29.57], [-2.69, 0.32, 29.39], [-2.69, 2.86, 28.05], [-4.4, 6.16, 27.44], [-4.41, 3.61, 24.55], [-2.71, 0.32, 24.01], [-2.68, 4.32, 22.62], [-4.43, 1.93, 22.45], [-4.36, 5.98, 21.06], [-2.71, 2.58, 20.51], [-6.11, 5.21, 31.52], [-7.83, 1.96, 30.94], [-7.83, 4.5, 29.57], [-6.12, 0.32, 29.39], [-6.12, 2.86, 28.05], [-7.83, 6.16, 27.44], [-7.8, 3.65, 24.51], [-6.08, 0.3, 23.99], [-6.04, 4.34, 22.54], [-7.69, 1.92, 22.47], [-7.87, 5.98, 21.13], [-6.13, 2.66, 20.43]], "relaxed_positions_A": [[-3.04, 1.64, 6.88], [-0.34, 4.91, 7.02], [-1.62, 0.39, 7.03], [-1.62, 2.88, 7.03], [-4.22, 0.38, 7.66], [-4.22, 2.9, 7.66], [-2.65, 4.9, 7.94], [-0.57, 1.64, 8.21], [-4.48, 4.9, 8.66], [-2.43, 1.64, 9.02], [-0.88, 6.14, 9.15], [-0.88, 3.66, 9.15], [-3.51, 6.14, 9.93], [-3.51, 3.67, 9.93], [-5.01, 1.63, 10.08], [-1.97, 4.9, 10.35], [-3.18, 1.64, 10.87], [-0.15, 4.91, 11.2], [-1.66, 0.4, 11.29], [-1.66, 2.87, 11.29], [-4.21, 0.4, 12.11], [-4.21, 2.87, 12.11], [-2.71, 4.9, 12.21], [-0.6, 1.63, 12.51], [-4.53, 4.9, 13.04], [-2.43, 1.63, 13.34], [-0.93, 6.14, 13.45], [-0.93, 3.67, 13.45], [-3.47, 6.14, 14.27], [-3.48, 3.67, 14.26], [-4.99, 1.63, 14.36], [-1.95, 4.9, 14.68], [-3.16, 1.61, 15.21], [-0.13, 4.89, 15.49], [-1.63, 0.38, 15.66], [-1.66, 2.86, 15.63], [-4.23, 0.39, 16.43], [-4.27, 2.86, 16.39], [-2.72, 4.92, 16.55], [-0.66, 1.63, 16.89], [-4.59, 4.84, 17.32], [-2.48, 1.56, 17.66], [-0.86, 6.19, 18.08], [-0.91, 3.67, 17.82], [-3.67, 6.07, 18.63], [-3.46, 3.59, 18.48], [-4.86, 1.57, 18.61], [-2.15, 4.93, 18.54], [-8.18, 1.64, 6.88], [-5.48, 4.91, 7.02], [-6.76, 0.39, 7.03], [-6.76, 2.88, 7.03], [-9.36, 0.38, 7.66], [-9.36, 2.9, 7.66], [-7.79, 4.9, 7.94], [-5.71, 1.64, 8.21], [-9.62, 4.9, 8.66], [-7.57, 1.64, 9.02], [-6.02, 6.14, 9.15], [-6.02, 3.66, 9.15], [-8.65, 6.14, 9.93], [-8.65, 3.67, 9.93], [-10.15, 1.63, 10.08], [-7.11, 4.9, 10.35], [-8.32, 1.64, 10.87], [-5.29, 4.91, 11.2], [-6.8, 0.4, 11.29], [-6.8, 2.87, 11.29], [-9.35, 0.4, 12.11], [-9.35, 2.87, 12.11], [-7.85, 4.9, 12.21], [-5.74, 1.63, 12.51], [-9.67, 4.9, 13.04], [-7.57, 1.63, 13.34], [-6.07, 6.14, 13.45], [-6.07, 3.67, 13.45], [-8.63, 6.14, 14.28], [-8.62, 3.67, 14.26], [-10.14, 1.62, 14.37], [-7.1, 4.9, 14.68], [-8.3, 1.61, 15.23], [-5.26, 4.9, 15.46], [-6.77, 0.39, 15.6], [-6.78, 2.88, 15.63], [-9.42, 0.37, 16.45], [-9.4, 2.86, 16.36], [-7.86, 4.91, 16.55], [-5.78, 1.61, 16.88], [-9.71, 4.97, 17.37], [-7.63, 1.6, 17.56], [-6.06, 6.13, 17.8], [-6.05, 3.59, 17.96], [-8.62, 6.17, 18.67], [-8.67, 3.65, 18.49], [-9.92, 1.65, 18.54], [-7.26, 4.91, 18.57], [-9.53, 5.39, 31.69], [-0.96, 2.14, 31.11], [-0.96, 4.68, 29.74], [-9.53, 0.5, 29.56], [-9.53, 3.04, 28.22], [-0.96, 6.33, 27.61], [-0.98, 3.68, 24.64], [-9.52, 0.45, 24.01], [-9.59, 4.44, 22.69], [-1.08, 1.99, 22.54], [-0.98, 6.03, 21.12], [-9.5, 2.72, 20.69], [-2.67, 5.39, 31.69], [-4.39, 2.14, 31.11], [-4.39, 4.68, 29.74], [-2.68, 0.5, 29.56], [-2.68, 3.04, 28.22], [-4.39, 6.33, 27.61], [-4.4, 3.69, 24.59], [-2.7, 0.38, 24.05], [-2.66, 4.39, 22.67], [-4.4, 1.99, 22.49], [-4.33, 6.06, 21.07], [-2.69, 2.68, 20.57], [-6.1, 5.39, 31.69], [-7.82, 2.14, 31.11], [-7.81, 4.68, 29.74], [-6.1, 0.5, 29.56], [-6.1, 3.04, 28.22], [-7.82, 6.33, 27.61], [-7.77, 3.72, 24.56], [-6.06, 0.35, 24.02], [-6.04, 4.41, 22.57], [-7.65, 2.0, 22.5], [-7.85, 6.08, 21.14], [-6.08, 2.71, 20.48]], "largest_force_eV_per_A": 0.029}, "notes_on_the_results": {"warnings": ["MoTe₂ has few states at its Fermi level, which its faces, strain or doping can therefore move, and it's calculated without spin–orbit coupling."]}, "run_times": ["structure search with the learned potential PET-MAD and D3 (132 atoms): 375 s on 16 vCPUs (AMD EPYC).", "r²SCAN+rVV10 relaxation of a slab in our DFT code, 7 runs (36 to 132 atoms): 86 to 856 s each on 16 vCPUs (Intel Xeon).", "r²SCAN+rVV10 single point of a slab in our DFT code, 3 runs (132 atoms): 440 to 675 s each on 60 vCPUs (Intel Xeon).", "r²SCAN+rVV10 single point of a slab in our DFT code, 4 runs (36 to 96 atoms): 113 to 622 s each on 16 vCPUs (Intel Xeon)."]}